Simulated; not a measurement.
{"formula": "Cs3LiIrO4", "space_group": "C2/c", "property": "band gap", "method": {"name": "HSE06, without phonons or spin–orbit coupling", "program": "dft", "known_error": "In our one test on a magnet of a 4d or 5d metal HSE06's gap was about 2 eV wider than the measured one, and in 44 magnetic insulators of 3d metals it missed by 0.7 eV on average."}, "notes": ["HSE06's band edges were sought on its k-mesh, at points where the ground state's bands lie at or near their edges, and where its own levels pointed to a narrower gap. So a place that symmetry doesn't fix is usually taken from those bands, and is only rough.", "Excitations within a partly filled d shell can absorb light far below this gap.", "Spin–orbit coupling, which is left out, may change this gap.", "Coordinates of k are in the reciprocal axes of the conventional cell.", "The remaining notes are on the crystal's structure and ground state.", "The magnetic orders were compared without spin–orbit coupling, which is strong on Ir, and can change which is lowest.", "r²SCAN can choose the wrong magnetic order, or give one to a crystal that really has none."], "structure": {"cell": {"a": 11.192, "b": 10.685, "c": 6.44, "beta": 106.14}, "sites": [["Cs", "4e", 0, 0.094, 0.25], ["Cs", "8f", 0.1567, 0.4114, 0.4736], ["Li", "4e", 0, 0.7681, 0.25], ["Ir", "4c", 0.25, 0.25, 0], ["O", "8f", 0.0943, 0.3185, 0.0141], ["O", "8f", 0.1579, 0.1451, 0.7683]], "relaxed_in": "r²SCAN", "starting_structure": "a calculated one from the Open Quantum Materials Database"}, "values": {"band_gap_eV": 2.52, "gap_type": "indirect, but nearly direct", "valence_top_at": "zone-boundary point k = (0.5, 0.5, 0)", "conduction_bottom_at": "zone-boundary point k = (0.5, 0.5, −0.5)", "least_direct_gap_eV": 2.55, "least_direct_gap_at": "near k = (0.11, 0.78, −0.33)", "band_gap_with_spin_orbit_eV": null}, "ground_state": {"method": "r²SCAN", "program": "dft", "energy_above_hull_meV_per_atom": 0, "band_gap_eV": 1.2, "band_gap_with_spin_orbit_eV": 1.07, "magnetic_order": "antiferromagnetic"}, "notes_on_the_results": {"notes": ["HSE06 with spin–orbit coupling isn't set up here for magnets. The change that the coupling makes in r²SCAN would leave a gap of 2.39 eV, but what it does to this partly filled shell there needn't hold in HSE06."]}, "run_times": {"this_property": ["HSE06 single point with band energies (18 atoms, 24 k-points, bands at 8 k-points, spin-polarised): 2.9 min on 16 vCPUs (Intel Xeon)."]}}